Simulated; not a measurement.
{"formula": "Bi2O2(SO4)", "space_group": "C2/c", "property": "dielectric response", "method": {"name": "r²SCAN perturbation theory, at 0 K", "program": "dft", "known_error": "In our tests of r²SCAN on salts of Pb or Bi, without spin–orbit coupling, the static permittivity was typically 17% from the measured one and up to 68% (12 crystals), and no electronic permittivity under 10 was compared with a measurement."}, "notes": ["The indices and the reflectance, at normal incidence, hold well below the gap and above the vibrations, and the polarisability is by Clausius and Mossotti's relation. A single permittivity is a mean over directions, and the single index and the reflectance follow from the mean electronic permittivity. The principal indices are listed lowest first, and the birefringence is their spread.", "Tensors have x along a and y in the plane of a and b, and a Born tensor is that of the atom at its site's listed position, with a row for each direction of the field. An element's sites are numbered in the structure's order.", "The listed frequencies are harmonic, at Γ and transverse, with each degenerate set given once. Stability away from Γ wasn't calculated.", "The remaining notes are on the crystal's structure and ground state.", "With spin–orbit coupling a gap in r²SCAN is usually too narrow, so it needn't be nearer the real one than the gap without."], "values": {"static_permittivity": 39.7, "electronic_permittivity": 4.84, "ionic_permittivity": 34.9, "refractive_index": 2.2, "principal_refractive_indices": [2.121, 2.236, 2.243], "birefringence": 0.123, "reflectance_below_the_gap": 0.141, "electronic_polarisability_Å3_per_formula_unit": 15.8, "static_permittivity_tensor": [[25.5, 0, -9.2], [0, 37.1, 0], [-9.2, 0, 56.5]], "electronic_permittivity_tensor": [[4.53, 0, -0.13], [0, 5.0, 0], [-0.13, 0, 5.0]], "born_charges_e": [{"site": "Bi", "mean": 4.72, "tensor": [[4.28, 0, -0.25], [0.07, 4.86, -0.16], [-0.15, -0.03, 5.02]]}, {"site": "S", "mean": 4.46, "tensor": [[4.27, 0, 0.45], [0, 4.7, 0], [-0.35, 0, 4.4]]}, {"site": "O1", "mean": -2.07, "tensor": [[-1.95, -0.08, -0.27], [-0.13, -1.87, 1.06], [-0.13, 1.11, -2.4]]}, {"site": "O2", "mean": -2.08, "tensor": [[-2.6, 1.15, -0.19], [1.05, -2.02, 0.23], [-0.02, 0.16, -1.61]]}, {"site": "O3", "mean": -2.8, "tensor": [[-1.86, -0.28, 0.49], [-0.27, -3.33, -0.4], [0.48, -0.1, -3.21]]}], "infrared_active_frequencies_cm-1": [64, 67, 88, 98, 119, 134, 145, 156, 172, 230, 261, 302, 342, 394, 442, 446, 505, 576, 599, 631, 988, 1059, 1067, 1111], "permittivity_that_each_adds": [5.77, 1.58, 8.16, 5.73, 4.88, 2.11, 0.11, 0.0, 0.22, 2.49, 2.19, 0.07, 0.52, 0.04, 0.0, 0.3, 0.01, 0.04, 0.05, 0.04, 0.0, 0.17, 0.19, 0.17], "other_optical_frequencies_cm-1": [64, 71, 75, 79, 119, 137, 140, 142, 148, 160, 174, 235, 274, 307, 374, 384, 415, 445, 460, 475, 580, 620, 628, 993, 1065, 1099, 1122], "highest_polar_longitudinal_frequency_cm-1": 1178}, "structure": {"cell": {"a": 14.228, "b": 4.229, "c": 8.189, "beta": 106.65}, "sites": [["Bi", "8f", 0.1678, -0.0116, 0.0835], ["S", "4e", 0, 0.45, 0.25], ["O", "8f", 0.0084, 0.2461, 0.4006], ["O", "8f", 0.09, 0.3559, 0.7825], ["O", "8f", 0.2481, 0.4734, 0.6221]], "relaxed_in": "r²SCAN", "starting_structure": "a calculated one from the Open Quantum Materials Database"}, "ground_state": {"method": "r²SCAN", "program": "dft", "energy_above_hull_meV_per_atom": 0, "magnetic_order": "none"}, "notes_on_the_results": {"notes": ["Of the 34.9 that the ions add to the mean permittivity, 8.16 comes from the vibration at 88 cm⁻¹ (kinetic energy 43% O, 41% Bi and 16% S), 5.77 from that at 64 cm⁻¹ (78% Bi and 15% O) and 5.73 from that at 98 cm⁻¹ (54% O, 26% Bi and 20% S). The polar vibrations' mean frequency, weighted by what each adds and taken over inverse squares, is 94 cm⁻¹.", "The lowest optical vibration's kinetic energy is 78% Bi and 15% O, and the highest one's 55% O and 45% S.", "The structure's symmetry forbids piezoelectricity.", "The remaining notes are on the crystal's structure and ground state.", "Without spin–orbit coupling, a wide gap in r²SCAN of an oxide of Bi is typically within about 10% of the measured edge of absorption."]}, "run_times": {"this_property": ["r²SCAN DFPT Γ-point phonons, permittivity and Born charges with their ground state (18 atoms, 36 k-points, 240-point k-mesh for the field's response in a reduced basis): 7.8 min on 16 vCPUs (Intel Xeon)."]}}